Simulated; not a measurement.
{"formula": "Sn(SO3)2", "space_group": "P2_1/c", "property": "point defect", "of": {"defect": "Al on Sn's site"}, "method": {"name": "HSE06 supercell at one k-point, with the atoms held where r²SCAN left them after a search in PBEsol, and corrected for its size", "program": "VASP 6.6.1, with our DFT code for the band gap and the permittivities, and pydefect 0.10.1 for the correction", "known_error": "Only two deep acceptors' levels were checked, which were 0.06 and 0.13 eV deeper than measured; it binds localised holes less deeply than our study in r²SCAN, by up to 2 eV in the widest gaps."}, "notes": ["Charges from +1 to −1 were calculated, in a supercell of 72 atoms whose images lie 10.0 Å apart. There, at one mean-value k-point, away from Γ, VASP relaxed ten defect structures with PBEsol, and then, with r²SCAN, the best at each charge that the defect held. A relaxation stops, often at its first step in the second functional, once it is predicted to gain under 4 meV more in the first or 8 meV in the second, and that gain is counted. One that runs out of steps may have up to 50 meV left. The size correction (after Kumagai and Oba) uses a static permittivity of 5.1 to 9.1 by axis.", "Only the nearest neighbours are listed, so longer bonds may be left out.", "The remaining notes are on the crystal's structure and ground state.", "The gap in r²SCAN is typically 20 to 30% too narrow, by our tests."], "caution": "Some of these results are doubtful; see the notes after them.", "values": {"host_band_gap_eV": 4.38, "stable_charges": [0, -1], "further_charges_may_be_stable": true, "transition_levels": [{"charges": "0/-1", "above_valence_band_eV": 1.09, "below_conduction_band_eV": 3.29}]}, "structure": {"cell": {"a": 4.734, "b": 8.421, "c": 7.083, "beta": 114}, "sites": [["Sn", "2a", 0, 0, 0], ["S", "4e", 0.3432, 0.1589, 0.7092], ["O", "4e", 0.0859, 0.0769, 0.7522], ["O", "4e", 0.2746, 0.1619, 0.2107], ["O", "4e", 0.3693, 0.6511, 0.581]], "relaxed_in": "r²SCAN", "starting_structure": "a guess, made by putting other elements into another crystal's structure, and relaxing or resizing it with learned potentials"}, "ground_state": {"method": "r²SCAN", "program": "our DFT code", "energy_above_hull_meV_per_atom": 53, "magnetic_order": "none"}, "notes_on_the_results": {"notes": ["VASP then ran HSE06 on two of the defect's structures and on the perfect cell, with the atoms held. Those are the states that were stable in r²SCAN or might become so, and the hybrid hasn't tested any other charge. The valence-band top is the perfect cell's highest level, moved by r²SCAN's step from its k-point to the true top, and the gap of 4.4 eV is HSE06's by our DFT code. These values leave out spin–orbit coupling, which hardly changes the ground state's gap.", "As the Fermi level rises through the gap, the defect's charge goes from 0 to −1. (0/−1) lies 1.09 eV above the valence-band top and 3.29 eV below the conduction-band bottom. No positive state was found to be stable in the gap (but no starting structure put a second hole into the first one's distortion).", "Counting from the valence-band top, the study from r²SCAN's energies, in the same gap, has (0/−1) at 1.93 eV. That study's energy at a charge of 0 isn't plain r²SCAN's, whose self-interaction tends to spread a carrier. The trapped hole's energy is taken from its orbital, as calculated in the same structure without that carrier.", "At a charge of −1, it has 6 O at 1.88 to 1.92 Å, where Sn had 6 O at 2.05 Å. At a charge of 0, with one unpaired electron and 95% of the atoms' spin on one S and three O, it has 6 O at 1.84 to 2.05 Å, where Sn had 6 O at 2.05 Å.", "With self-interaction taken out, the study in r²SCAN traps a hole 1.93 eV from the valence-band top, at a charge of 0. Methods can differ by half an eV or more on such a carrier, even on one structure.", "HSE06 often makes so wide a gap too narrow, by a few tenths of an eV or, in the widest, by over 2 eV, so levels may lie further from one edge or both than is given, and one just inside the true gap may be missed."]}, "run_times": {"this_property": ["Our DFT code, r²SCAN single point (18 atoms, 40 k-points): 17 s on 4 vCPUs (Intel Xeon).", "Our DFT code, HSE06 single point with band energies (18 atoms, 24 k-points, bands at 2 k-points): 40 s on 16 vCPUs (AMD EPYC).", "Our DFT code, r²SCAN single point with band energies (18 atoms, 72 k-points, bands at 4 k-points): 32 s on 4 vCPUs (Intel Xeon).", "Our DFT code, r²SCAN DFPT Γ-point phonons, permittivity and Born charges with their ground state (18 atoms, 40 k-points, further k-points of its own for the field's response): 29 s on 16 vCPUs (AMD EPYC).", "pydefect, finite-size charge corrections, 17 runs: 2 to 4 s each on 4 vCPUs (AMD EPYC), summing to 50 s.", "Its runs, timed or not, include those on the perfect crystal, and the semilocal search for the defect's structures."]}}